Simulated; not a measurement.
{"formula": "Ba2RuH6", "space_group": "Fm-3m", "property": "electric field gradients and quadrupole couplings", "method": {"name": "r²SCAN", "program": "dft", "known_error": "In our tests on 74 crystals, 83 quadrupole couplings of various elements lay typically 10% from the measured ones, and within 25% four times in five, though small ones can be far off."}, "notes": ["The gradients are for atoms at rest. Vzz is the tensor's principal value of largest size. A coupling is the size of eQVzz/h, for the isotope's tabulated quadrupole moment Q (Stone, IAEA, INDC(NDS)-0833, 2021).", "Our tests had no ²H.", "The remaining notes are on the crystal's structure and ground state.", "The gap in r²SCAN is typically 20 to 30% too narrow, by our tests."], "structure": {"cell": {"a": 8.031}, "sites": [["Ba", "8c", 0.25, 0.25, 0.25], ["Ru", "4a", 0, 0, 0], ["H", "24e", 0.2151, 0, 0]], "relaxed_in": "r²SCAN", "starting_structure": "a calculated one from the Materials Project"}, "values": {"sites": {"Ba": {"Vzz_1e21_V_per_m2": 0.0}, "Ru": {"Vzz_1e21_V_per_m2": 0.0}, "H": {"Vzz_1e21_V_per_m2": 0.84, "asymmetry": 0.0, "Vzz_axis": "along ⟨100⟩ (towards a neighbouring Ru)", "isotope": "2H", "quadrupole_coupling_size_MHz": 0.058, "highest_NQR_line_MHz": 0.044}}}, "ground_state": {"method": "r²SCAN", "program": "dft", "energy_above_hull_meV_per_atom": 0, "magnetic_order": "none"}, "notes_on_the_results": {"notes": ["Among the atoms of H, Vzz lies along 3 different directions."]}, "run_times": {"this_property": ["r²SCAN single point with electric field gradients (9 atoms, 7×7×7 k-mesh): 4 s on 4 vCPUs (AMD EPYC)."]}}